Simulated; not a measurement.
{"material": "amorphous SiO₂/largely crystalline HfO₂ with an oxide layer of 50% V and 50% Y", "family": "dipole layers between amorphous silica and largely crystalline hafnia", "design": {"dopant": "V", "codopant": "Y", "share": 50}, "added_cations_1e14_per_cm2": {"V": 3.63, "Y": 3.63}, "method": "Learned potentials made this structure. NEP89 quenched the two films, and PET-MAD relaxed them, and then, with every mass set to 25 u, melted the middle of the stack at 5000 K, held it at 3200 K for 4.5 ps, cooled it to 1400 K in 9 ps and then to 100 K, and relaxed it. r²SCAN at 500 eV (PAW, Γ point, dipole correction) then relaxed it for up to 12 steps, towards 0.12 eV/Å. Atoms tagged 0 stayed where the potentials put them, and those tagged 2 moved as one body. The undoped stacks' and crystalline oxides' values were calculated beforehand in the DFT code, with the same PAW files. A threshold shift is the vacuum step of a blank, which is the same stack with a layer of HfO₂, less this stack's.", "check_against_measurements": "This method missed its check: for six elements, differences between mean shifts were 0.32 V off, where 0.25 was allowed and predicting no change gives 0.44. That supports a large change's direction, and not its size. The other quantities are unchecked. No measured shift was compared for V. Measured with Y alone, in other stacks: −0.14 V for 0.1 nm of its oxide, and −0.22 V for 0.7 nm (Zheng et al., IEEE Transactions on Electron Devices, 2022).", "limits": "There is no silicon channel, gate metal or fixed charge, and the layer was put at the interface by hand. The potentials have no explicit long-range electrostatics. PET-MAD's energies favour large dipoles more than r²SCAN's do, so it probably exaggerates differences between layers. The slab's free faces can set its gap. The melt's height is fixed by an assumed volume for each oxide, which the added thickness mostly repeats.", "note": "This is one small glass. Its step scatters from glass to glass by 0.6 to 1.2 V, depending on the layer, so only the mean of many is a prediction. A state's shares are as the DFT code divides it among the atoms, and another division would give other shares.", "zero_of_the_shifts": "The blank only adds HfO₂ to HfO₂, which should shift nothing, yet its vacuum step lies 0.26 ± 0.05 V from that of the stack with no layer, for an unknown cause. So the zero of these shifts is unsure by about that much, and those from the blank were mostly more negative than the measured ones. This layer's mean shift is negative from the blank and positive from the stack with no layer, so the calculation doesn't show which way it moves a threshold.", "threshold_shift_of_all_cells_V": {"mean": -0.261, "standard_error": 0.068, "cells": 127, "mean_from_the_stack_with_no_layer": 0.007}, "r2SCAN": {"vacuum_step_hafnia_less_silica_eV": -0.847, "slab_gap_eV": 2.032, "highest_filled_state_shares": {"O": 0.95, "Si": 0.0, "Hf": 0.05, "V": 0.0, "Y": 0.0}, "lowest_empty_state_shares": {"O": 0.29, "Si": 0.0, "Hf": 0.01, "V": 0.68, "Y": 0.02}, "threshold_shift_V": -0.741, "largest_force_left_eV_per_angstrom": 0.108, "dopants": {"V": {"effective_coordination_number": 3.85, "oxygen_bond_angstrom": 1.718, "share_of_its_oxygens_on_Si": 0.13, "share_of_its_oxygens_on_Hf": 0.53}, "Y": {"effective_coordination_number": 4.99, "oxygen_bond_angstrom": 2.255, "share_of_its_oxygens_on_Si": 0.4, "share_of_its_oxygens_on_Hf": 0.27}}, "Si_O_Si_bridges": 43, "oxygens_on_one_Si": 10, "O_O_bonds": 0}, "structure_from_the_learned_potentials": {"cell_angstrom": [10.5, 10.5, 30.0], "elements": "O Si O O Si O O O O O O O Si Si O O Si Si O O Si O O O O O O Si Si O Si Si O Si Si Si O Si O O O Si Si O O O O O Si Si O O Si Si O O O O O O Si O O O O Si O O O O Si O O O O Hf O O Hf O O O O O O O Hf O O O O O O Hf O O O O Hf O O O Hf Hf O O Hf Hf O O O O O O O O Hf O Hf O Hf Hf O Hf O Hf O Hf O Hf Hf O Hf O O Hf O Hf Hf O O Hf O Hf O V O O O O O O V O Y O O O O Y V V O O O Y O Y", "tags": "111010100010011100000100100111111011000101011111000100100001010010110010122222112211112221212122112212111122211111121222122221212111212122211211111111111111111111111111", "positions_angstrom": [[3.027, 5.17, 10.664], [1.855, 8.008, 12.01], [10.157, 1.953, 11.32], [10.174, 3.996, 5.426], [4.669, 1.967, 11.504], [6.128, 1.006, 5.904], [5.786, 1.506, 10.428], [4.032, 7.667, 8.527], [0.287, 7.834, 7.742], [8.171, 8.088, 8.092], [6.447, 5.913, 12.617], [9.475, 1.37, 5.817], [5.433, 10.312, 6.798], [3.905, 4.133, 9.742], [9.832, 8.41, 10.065], [8.879, 10.213, 11.602], [9.619, 8.668, 8.492], [2.504, 10.096, 7.06], [2.319, 4.42, 5.804], [2.261, 8.677, 6.258], [0.765, 8.012, 6.198], [8.394, 7.76, 12.248], [1.303, 0.606, 6.687], [10.314, 9.224, 5.587], [5.827, 8.554, 12.287], [5.412, 8.695, 6.481], [7.575, 3.194, 5.728], [2.381, 5.081, 12.165], [4.48, 9.458, 12.009], [5.281, 3.128, 12.468], [6.848, 7.312, 11.873], [8.704, 1.218, 11.114], [10.128, 4.228, 10.061], [4.936, 7.294, 7.223], [5.92, 7.222, 16.115], [10.316, 3.584, 11.545], [6.409, 2.52, 8.03], [6.594, 1.3, 9.092], [6.242, 6.45, 7.67], [3.364, 4.882, 13.389], [8.523, 5.543, 8.65], [9.505, 8.752, 11.611], [10.264, 0.127, 6.471], [8.142, 1.278, 9.592], [9.13, 4.032, 12.558], [3.14, 8.772, 12.692], [5.473, 4.418, 9.893], [4.354, 9.381, 10.41], [9.132, 2.937, 6.134], [0.816, 5.0, 6.058], [6.099, 10.469, 8.281], [2.119, 8.005, 10.416], [6.217, 2.586, 6.405], [9.75, 4.507, 8.524], [1.612, 6.498, 12.459], [9.269, 3.171, 7.739], [0.504, 5.069, 7.656], [4.152, 6.164, 6.347], [0.719, 6.55, 5.494], [4.4, 0.566, 12.352], [3.755, 4.588, 6.577], [1.255, 3.904, 12.152], [2.544, 9.824, 8.652], [3.454, 4.271, 8.141], [0.446, 8.775, 12.423], [7.463, 6.754, 8.663], [4.286, 7.123, 15.775], [7.696, 1.958, 12.117], [3.888, 0.28, 6.657], [4.923, 3.544, 6.079], [3.254, 8.671, 9.494], [9.679, 10.195, 7.934], [0.024, 6.302, 19.549], [2.72, 2.414, 22.554], [10.494, 2.405, 22.749], [4.124, 7.655, 23.044], [2.752, 0.657, 24.505], [8.004, 0.657, 24.505], [2.434, 2.067, 20.388], [8.875, 9.331, 18.882], [10.488, 5.902, 22.753], [7.998, 4.156, 24.52], [7.466, 4.38, 19.39], [9.462, 4.151, 20.859], [6.285, 1.743, 20.089], [9.886, 4.264, 17.714], [9.371, 4.152, 23.044], [2.748, 4.154, 24.514], [0.313, 0.65, 24.564], [8.887, 0.59, 20.877], [2.711, 5.9, 22.557], [5.197, 0.938, 17.002], [7.961, 5.9, 22.559], [7.847, 4.691, 17.417], [7.97, 2.416, 22.558], [10.494, 9.4, 22.745], [8.832, 10.216, 14.294], [4.717, 5.551, 18.658], [1.461, 2.405, 24.136], [8.0, 7.653, 24.51], [6.72, 8.32, 15.136], [5.559, 7.66, 24.574], [5.121, 7.453, 19.288], [0.719, 4.455, 19.402], [5.848, 9.54, 19.569], [6.262, 2.402, 14.836], [4.124, 4.156, 23.044], [6.712, 2.408, 24.141], [5.24, 9.404, 22.752], [1.192, 0.518, 20.885], [0.816, 2.34, 18.985], [9.119, 7.806, 20.988], [8.454, 6.504, 18.212], [8.834, 1.797, 18.617], [3.898, 2.754, 18.969], [0.309, 7.653, 24.569], [8.486, 5.984, 20.319], [5.564, 0.656, 24.566], [9.376, 7.651, 23.041], [5.557, 4.156, 24.573], [7.669, 9.189, 20.482], [4.13, 0.658, 23.04], [2.748, 7.653, 24.511], [6.708, 5.905, 24.144], [5.245, 2.409, 22.751], [10.092, 2.326, 17.093], [5.237, 5.908, 22.758], [2.566, 9.449, 20.366], [2.718, 9.403, 22.556], [10.116, 7.789, 18.215], [10.333, 0.314, 19.375], [3.412, 8.28, 18.186], [1.46, 9.4, 24.136], [4.111, 4.022, 16.344], [7.97, 9.403, 22.557], [7.996, 2.518, 20.31], [0.306, 4.152, 24.57], [9.381, 0.652, 23.039], [6.71, 9.405, 24.138], [3.926, 0.658, 20.989], [1.213, 7.513, 16.827], [1.456, 5.9, 24.14], [6.084, 7.826, 17.566], [4.909, 0.77, 19.041], [0.206, 0.34, 17.349], [6.48, 1.886, 16.427], [2.937, 0.291, 18.894], [6.785, 7.24, 20.372], [3.558, 2.657, 10.499], [8.416, 3.059, 16.089], [2.186, 4.755, 18.004], [2.09, 3.993, 20.683], [3.808, 4.243, 17.968], [6.344, 3.206, 17.471], [6.925, 4.124, 11.374], [0.857, 8.944, 19.38], [6.966, 6.966, 10.239], [3.84, 7.896, 20.809], [9.337, 8.629, 16.277], [5.102, 4.474, 14.365], [2.871, 8.014, 16.609], [8.019, 9.457, 15.559], [6.589, 5.717, 15.95], [0.06, 1.743, 15.155], [7.619, 0.366, 16.458], [8.715, 2.283, 14.04], [2.642, 9.449, 15.792], [0.52, 10.092, 15.416]]}, "structure_after_r2SCAN": {"cell_angstrom": [10.5, 10.5, 30.0], "elements": "O Si O O Si O O O O O O O Si Si O O Si Si O O Si O O O O O O Si Si O Si Si O Si Si Si O Si O O O Si Si O O O O O Si Si O O Si Si O O O O O O Si O O O O Si O O O O Si O O O O Hf O O Hf O O O O O O O Hf O O O O O O Hf O O O O Hf O O O Hf Hf O O Hf Hf O O O O O O O O Hf O Hf O Hf Hf O Hf O Hf O Hf O Hf Hf O Hf O O Hf O Hf Hf O O Hf O Hf O V O O O O O O V O Y O O O O Y V V O O O Y O Y", "tags": "111010100010011100000100100111111011000101011111000100100001010010110010122222112211112221212122112212111122211111121222122221212111212122211211111111111111111111111111", "positions_angstrom": [[3.037, 5.177, 10.653], [1.834, 8.016, 11.98], [10.154, 1.984, 11.382], [10.174, 3.996, 5.426], [4.652, 1.983, 11.497], [6.128, 1.006, 5.904], [5.786, 1.498, 10.438], [4.032, 7.667, 8.527], [0.287, 7.834, 7.742], [8.171, 8.088, 8.092], [6.462, 5.968, 12.578], [9.475, 1.37, 5.817], [5.433, 10.312, 6.798], [3.911, 4.134, 9.735], [9.837, 8.385, 10.053], [8.82, 10.209, 11.506], [9.619, 8.668, 8.492], [2.504, 10.096, 7.06], [2.319, 4.42, 5.804], [2.261, 8.677, 6.258], [0.765, 8.012, 6.198], [8.398, 7.792, 12.237], [1.303, 0.606, 6.687], [10.314, 9.224, 5.587], [5.815, 8.568, 12.284], [5.412, 8.695, 6.481], [7.575, 3.194, 5.728], [2.384, 5.115, 12.149], [4.463, 9.472, 12.008], [5.244, 3.16, 12.44], [6.862, 7.366, 11.834], [8.693, 1.253, 11.161], [10.221, 4.212, 10.015], [4.936, 7.294, 7.223], [6.318, 7.902, 15.98], [10.355, 3.621, 11.507], [6.409, 2.52, 8.03], [6.594, 1.3, 9.092], [6.242, 6.45, 7.67], [3.387, 5.005, 13.368], [8.523, 5.543, 8.65], [9.505, 8.778, 11.581], [10.264, 0.127, 6.471], [8.132, 1.377, 9.634], [9.145, 4.163, 12.435], [3.123, 8.766, 12.682], [5.481, 4.42, 9.892], [4.35, 9.39, 10.411], [9.132, 2.937, 6.134], [0.816, 5.0, 6.058], [6.099, 10.469, 8.281], [2.133, 7.988, 10.398], [6.217, 2.586, 6.405], [9.75, 4.507, 8.524], [1.56, 6.506, 12.418], [9.269, 3.171, 7.739], [0.504, 5.069, 7.656], [4.152, 6.164, 6.347], [0.719, 6.55, 5.494], [4.366, 0.58, 12.345], [3.755, 4.588, 6.577], [1.287, 3.908, 12.155], [2.544, 9.824, 8.652], [3.454, 4.271, 8.141], [0.448, 8.814, 12.353], [7.463, 6.754, 8.663], [4.684, 7.841, 15.617], [7.726, 1.996, 12.202], [3.888, 0.28, 6.657], [4.923, 3.544, 6.079], [3.259, 8.674, 9.489], [9.679, 10.195, 7.934], [0.425, 7.024, 19.434], [3.144, 3.168, 22.458], [10.919, 3.16, 22.653], [4.549, 8.41, 22.948], [3.177, 1.411, 24.409], [8.428, 1.412, 24.41], [2.836, 2.817, 20.302], [9.296, 10.066, 18.793], [10.912, 6.656, 22.658], [8.422, 4.911, 24.424], [7.912, 5.117, 19.264], [9.873, 4.883, 20.758], [6.692, 2.549, 20.008], [10.308, 4.969, 17.542], [9.795, 4.907, 22.949], [3.172, 4.908, 24.419], [0.738, 1.405, 24.468], [9.305, 1.341, 20.78], [3.136, 6.654, 22.461], [5.778, 1.637, 16.984], [8.386, 6.654, 22.463], [8.261, 5.45, 17.295], [8.395, 3.17, 22.463], [10.919, 10.155, 22.65], [9.371, 10.647, 14.053], [5.126, 6.298, 18.606], [1.886, 3.159, 24.041], [8.425, 8.408, 24.414], [7.134, 8.967, 14.963], [5.984, 8.414, 24.478], [5.556, 8.223, 19.169], [1.086, 5.165, 19.294], [6.289, 10.29, 19.472], [6.579, 3.161, 14.759], [4.548, 4.911, 22.948], [7.137, 3.162, 24.046], [5.665, 10.159, 22.657], [1.61, 1.265, 20.8], [1.204, 3.055, 18.903], [9.544, 8.549, 20.88], [8.878, 7.245, 18.092], [9.213, 2.489, 18.498], [4.286, 3.493, 18.868], [0.734, 8.408, 24.473], [8.9, 6.728, 20.213], [5.988, 1.411, 24.471], [9.8, 8.406, 22.946], [5.981, 4.911, 24.477], [8.104, 9.931, 20.397], [4.554, 1.413, 22.945], [3.173, 8.407, 24.416], [7.132, 6.66, 24.049], [5.67, 3.163, 22.656], [10.47, 3.014, 16.97], [5.662, 6.662, 22.662], [2.975, 10.195, 20.299], [3.143, 10.158, 22.46], [10.537, 8.537, 18.124], [10.757, 1.042, 19.288], [3.862, 9.02, 18.013], [1.885, 10.155, 24.041], [4.435, 4.77, 16.308], [8.395, 10.158, 22.461], [8.424, 3.257, 20.212], [0.731, 4.906, 24.475], [9.805, 1.407, 22.943], [7.135, 10.159, 24.043], [4.348, 1.422, 20.899], [1.609, 8.405, 16.645], [1.881, 6.655, 24.045], [6.485, 8.549, 17.417], [5.345, 1.515, 18.982], [0.65, 1.043, 17.283], [6.931, 2.715, 16.358], [3.382, 1.003, 18.811], [7.215, 7.984, 20.241], [3.554, 2.651, 10.46], [8.736, 3.68, 16.037], [2.572, 5.569, 17.942], [2.48, 4.739, 20.564], [4.176, 5.014, 17.935], [6.684, 4.035, 17.363], [6.913, 4.069, 11.391], [1.288, 9.671, 19.295], [6.954, 7.015, 10.217], [4.271, 8.657, 20.687], [9.696, 9.351, 16.24], [5.228, 4.95, 14.256], [3.319, 8.787, 16.45], [8.447, 10.079, 15.342], [6.986, 6.413, 15.852], [0.354, 2.316, 15.068], [8.08, 1.149, 15.969], [8.905, 2.545, 14.041], [3.156, 10.238, 15.65], [0.975, 10.722, 15.39]]}, "run_times": ["melt and quench of 2 cells with the learned potential PET-MAD, 64 runs (168 atoms): 2,280 to 5,525 s each on 4 vCPUs (AMD EPYC, Intel Xeon).", "r²SCAN relaxation, 128 runs (168 atoms): 89 to 735 s each on 16 vCPUs (AMD EPYC, Intel Xeon).", "HSE06 single point, 4 runs (168 atoms): 454 to 712 s each on 16 vCPUs (AMD EPYC)."]}